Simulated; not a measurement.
{"formula": "CuInSe2", "space_group": "I-42d", "property": "sound speeds, the Debye temperature, and rough estimates of the thermal conductivity", "method": {"name": "Christoffel's equation for sound, starting from the crystal as relaxed in rev-vdW-DF2", "program": "VASP 6.6.1", "run_in": "rev-vdW-DF2", "by_quantity": ["Debye temperature, longitudinal speed of sound, transverse speed of sound: rev-vdW-DF2, from the elastic constants"], "in_general": "The elastic constants, from strained cells in the ground state's own method, give the speeds and the Debye temperature. Cahill's model gives the conductivity of a glass, and Slack's formula a rough one for the crystal, with no scattering calculated and the anharmonicity guessed from Poisson's ratio. In our test on 51 measured crystals, with r²SCAN's elastic constants, Slack's was typically off by a factor of 2.6, either way. The ground state's own program gives the stresses. Our own scripts fit the elastic constants to them, and apply the published formulas."}, "values": {"longitudinal_sound_speed_of_a_polycrystal_in_km/s": 3.87, "shear_sound_speed_of_a_polycrystal_in_km/s": 1.91, "Debye_mean_of_the_sound_speeds_in_km/s": 2.12, "highest_sound_speed_in_any_direction_in_km/s": 4.14, "lowest_sound_speed_in_any_direction_in_km/s": 1.45, "acoustic_impedance_of_a_polycrystal_in_MRayl": 21.7, "Debye_temperature_from_the_elastic_constants_in_K": 216, "least_lattice_thermal_conductivity_at_300_K_by_Cahill's_model_in_W/(m_K)": 0.48, "lattice_thermal_conductivity_at_300_K_by_Slack's_formula_in_W/(m_K)": null}, "structure": {"cell": {"a": 5.832, "c": 11.743}, "sites": [["Cu", "4a", 0, 0, 0], ["In", "4b", 0, 0, 0.5], ["Se", "8d", 0.2178, 0.25, 0.125]], "relaxed_in": "rev-vdW-DF2", "starting_structure": "a measured one from the Crystallography Open Database"}, "notes_on_the_results": {"notes": ["Sound, from the elastic constants by VASP's rev-vdW-DF2: in a polycrystal 3.87 km/s lengthwise and 1.91 in shear, from a bulk modulus of 56.6 GPa, a shear modulus of 20.4 GPa and a density of 5.59 g/cm³. Its acoustic impedance is 21.7 MRayl.", "The three waves' speeds in km/s are 3.59, 2.29 and 2.29 along a; 3.62, 2.29 and 2.29 along c. Over all directions they range from 1.45 to 4.14.", "Debye temperature: 216 K, from a mean speed of 2.12 km/s, which is over the single crystal's directions and weights the slowest waves most.", "Cahill's model gives 0.48 W/(m K) at 300 K for the conductivity that its lattice would have as a glass, which is roughly the least that it could have.", "In rev-vdW-DF2 it is a metal, whose electrons carry and scatter heat, so Slack's estimate is left out."]}, "run_times": {"this_calculation": ["The learned potential PET-OMat, finite-difference Hessian to precondition DFT's relaxation, 4 runs (8 atoms): 9 to 15 s each on 4 vCPUs (AMD EPYC), summing to 44 s.", "VASP, rev-vdW-DF2 relaxation in a fixed cell for the elastic constants, 4 runs (8 atoms, 12×12×12 k-mesh, 3 steps): 9.8 to 23 min each on 16 vCPUs (AMD EPYC), summing to 66 min.", "Together these used 18 vCPU-hours."]}}